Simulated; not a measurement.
{"formula": "ScZrNi2Sb2", "space_group": "I-42d", "property": "electric field gradients and quadrupole couplings", "method": {"name": "r²SCAN", "program": "our DFT code", "known_error": "In our tests on 74 crystals, 83 quadrupole couplings of various elements lay typically 10% from the measured ones, and within 25% four times in five, though small ones can be far off."}, "notes": ["The gradients are for atoms at rest. Vzz is the tensor's principal value of largest size. A coupling is the size of eQVzz/h, for the isotope's tabulated quadrupole moment Q (Stone, IAEA, INDC(NDS)-0833, 2021).", "Spin–orbit coupling is left out, which can move the gradients at and beside Sb. In our tests it moved some heavy elements' by next to nothing, and Bi's in Bi₂Se₃ by over half.", "The gradient at Ni is less sure than the known error says. In our repeats of gradients over 0.3 × 10²¹ V/m² that passed our other checks, our DFT code's and VASP's sizes differed by over a quarter at 17 of 48 sites of Ni and 12 of 44 of Ir, against 4% of all others."], "caution": "Some of these results are doubtful; see the notes after them.", "values": {"sites": {"Sc": {"Vzz_1e21_V_per_m2": -0.06, "asymmetry": 0.0, "isotope": "45Sc", "quadrupole_coupling_size_MHz": 0.295, "highest_NQR_line_MHz": 0.063}, "Zr": {"Vzz_1e21_V_per_m2": 0.18, "asymmetry": 0.0, "isotope": "91Zr", "quadrupole_coupling_size_MHz": 0.772, "highest_NQR_line_MHz": 0.232}, "Ni": {"Vzz_1e21_V_per_m2": 1.01, "asymmetry": 0.98, "isotope": "61Ni", "quadrupole_coupling_size_MHz": 3.95, "highest_NQR_line_MHz": 2.27}, "Sb": {"Vzz_1e21_V_per_m2": -0.67, "asymmetry": 0.4, "Vzz_axis": "at right angles to c", "isotope": "121Sb", "quadrupole_coupling_size_MHz": 8.79, "highest_NQR_line_MHz": 2.56}}}, "structure": {"cell": {"a": 6.094, "c": 12.187}, "sites": [["Sc", "4a", 0, 0, 0], ["Zr", "4b", 0, 0, 0.5], ["Ni", "8d", 0.2551, 0.25, 0.125], ["Sb", "8c", 0, 0, 0.2475]], "relaxed_in": "r²SCAN", "starting_structure": "a guess, made by putting other elements into another crystal's structure, and relaxing or resizing it with learned potentials"}, "ground_state": {"method": "r²SCAN", "program": "our DFT code", "energy_above_hull_meV_per_atom": 4, "magnetic_order": "none"}, "notes_on_the_results": {"notes": ["By Löwdin's projections, Sb's p orbital along the axis of Vzz holds 1.29 electrons, and the two across it 1.31 each on average. These counts move charge from anions to cations, so they compare only between sites with like neighbours, and to about 0.03 electron. In our tests an imbalance of under 0.2 electron followed the gradient poorly.", "At Sc, Zr and Ni, a coarser mesh of k-points may change the gradient by up to a quarter, or by 0.04 × 10²¹ V/m² where it is small.", "Where the asymmetry is near 1, Vzz's sign and axis say little."]}, "run_times": {"this_property": ["Our DFT code, r²SCAN single point with electric field gradients (12 atoms, 864 k-points): 23 s on 16 vCPUs (AMD EPYC).", "Our DFT code, r²SCAN single point with electric field gradients (12 atoms, 392 k-points): 42 s on 4 vCPUs (AMD EPYC).", "Our DFT code, r²SCAN single point (12 atoms, 392 k-points): 54 s on 4 vCPUs (AMD EPYC).", "Together these used 13 vCPU-minutes."]}}